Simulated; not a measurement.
{"property": "core-level binding energies and their shifts (XPS)", "surface": "bare Rh(111)", "species": "Si2H6 (disilane), after a reaction on the surface. It is split into H2Si2 (bonded to the surface's Rh) and 4 × H (bonded to the surface's Rh). Within the adsorbate 4 Si–H bonds opened.", "structure_from": "r²SCAN+rVV10 in our DFT code relaxed it, after a search with a learned potential. That search was for the whole adsorbate and met this product on the way, so other products may lie lower, and the barrier to it wasn't calculated. In that functional it lies at -6.60 eV from the clean slab and the free adsorbate.", "series": ["Core levels of the products of the adsorption of Si2H6 on the close-packed faces of bare metals, changing the metal"], "slab": "The slab was cut from the bulk crystal, with 4 atomic layers. The lowest 2 are held at the bulk's places. Here its cell has 64 Rh, 2 Si and 6 H in all, on 0.99 nm², which makes 1.01 of the added species per nm².", "definition": "A binding energy is the energy that takes one electron out of that atom's core shell, with the other electrons relaxed and the nuclei held, as in the main line of an X-ray photoelectron spectrum (XPS). It counts from the Fermi level. For a shift from a gas, the clean face's work function is added. A shift is this line less the other, so that a positive one is a higher binding energy. Its initial-state part is the change in the depth of the shell's Kohn–Sham level without a hole, and its final-state part is the rest, which is negative where the hole is better screened. Satellites, multiplets and vibrations are left out.", "method": "Plane-wave PAW DFT in VASP 6.6.1, in r²SCAN, RPBE and PBEsol, all on that one structure, with a cutoff of 450 eV, real-space projectors, Gaussian smearing of 0.15 eV, a Γ-centred 3×3 mesh, and the Coulomb kernel cut off across the vacuum. The PAW files are Rh, Si_GW and H. Each energy is the difference of two self-consistent total energies, with and without the hole (ΔSCF). The hole is spherical and has no spin, and the rest of the core is frozen. The runs have no spin. The electron goes to the Fermi level. Our own classical correction, for a charge and its mirror image with the calculated dipole, takes out the repulsion of the hole's periodic images. Charges are Bader's, from critic2, and count the hole's own. They're only a rough guide to a shift, since a hole makes its atom's basin swell, and the border between two atoms of one element moves easily. So a species' gain of Bader electrons overstates what the hole draws from the slab, most of all where its atom is bonded to the surface. A bond here is a distance within about 0.4 Å of the sum of two covalent radii. For H that is 0.3 Å, so a line's fragment may be named without an H that bridges to the surface.", "scale": "The calculation gives only differences, so each functional is made to match one measured line of each element, which no shift depends on: Si 2p3/2 at 107.1 eV in SiH4 gas (our estimate from the 107.3 eV that Ozaki et al., 2016 give for Si 2p, which we take for the doublet's centre); Rh 3d5/2 at 307.2 eV from the Fermi level in rhodium (as given by the X-Ray Data Booklet).", "known_errors": "Our lab check was on faces of metals, clean and with atoms or small molecules. r²SCAN missed 19 measured shifts of the substrate's own top atoms by 0.07 eV on average, or 20% of their mean size (RPBE by 0.06 eV and PBEsol by 0.06 eV), and by 0.1 at most, and had the right sign in 15 of the 15 of 0.2 eV or more. It missed 34 binding energies by 0.20 eV on average, or 0.05% (RPBE by 0.26 eV and PBEsol by 0.27 eV), and by 0.7 at most. In a change of those from one species or surface to another it missed by 0.29 eV, or 23% of the changes' mean size. That met our own marks. It had no case like this one, with such a species on this sort of substrate, so these values' errors may be larger. On the molecules by which we chose the PAW files, r²SCAN's shifts differed on average from those of all-electron PySCF, whose whole core relaxes, by 0.18 eV for Si (7%; 6 molecules; 0.11 eV in the final-state part alone). No all-electron calculation has tested the frozen core of Rh. In tests on Al, Cu or Ru, a line moved by 0.02 eV on average and 0.07 at most with the holes twice as far apart, at the same coverage (6 holes, in PBEsol); by 0.01 eV on average and 0.02 at most with a finer k-mesh (6 holes, in PBEsol); by 0.04 eV on average and 0.14 at most with a cutoff of 600 eV and exact projectors (6 holes, in r²SCAN). At the top of a tall species the holes' distance moved one by 0.11 eV. No thicker slab of a metal was tested. No shift of a surface species from a free molecule was checked against measurements, and such a one also has the error of the face's vacuum level. The lines are for this coverage, and include the field of the species in the other cells. In three PBEsol tests outside metals, a quarter of the coverage moved a line by 0.14 to 0.37 eV, or 14 to 27% of the species' change to the vacuum level. A line also depends on its structure: bonds 0.02 Å shorter moved one molecule's Hf 4f by 0.22 eV.", "substrate": {"about": "Its own lines are of a hole in a supercell of 64 atoms of the bulk crystal, at the slab's calculated lattice. The scales' crystals have lattices of their own, so even a pure metal's line can differ a little from the one that sets its scale.", "binding_energy_eV": {"Rh 3d5/2": {"r²SCAN": 307.22, "RPBE": 307.22, "PBEsol": 307.22}}, "clean_face's_work_function_eV": {"r²SCAN": 5.14, "RPBE": 4.97, "PBEsol": 5.29}, "work_function_with_the_species_in_r²SCAN_eV": 4.81}, "lines": [{"line": "Si 2p3/2", "atom": "Si1", "which_is": "Si in SiH, bonded to H, and to 3 Rh of the surface", "atoms_like_it_with_itself": 2, "bond_lengths_ang": {"H": [1.49], "surface Rh": [2.25, 2.28, 2.31]}, "height_over_the_clean_face's_outermost_heavy_atom_ang": 1.8, "binding_energy_eV": {"r²SCAN": 99.24, "RPBE": 99.31, "PBEsol": 99.41}, "shifts": [{"from": "free Si2H6's Si bonded to 3 H and Si", "eV": {"r²SCAN": -2.21, "RPBE": -2.29, "PBEsol": -1.93}, "initial-state_part_in_r²SCAN_eV": 1.25, "final-state_part_in_r²SCAN_eV": -3.46}], "in_r²SCAN": {"bader_charge_without_and_with_the_hole_e": [1.65, 0.43], "species'_gain_of_bader_electrons_with_the_hole": 1.86, "correction_for_the_hole's_images_already_included_eV": 0.0}}, {"line": "Rh 3d5/2", "atom": "Rh2", "which_is": "surface Rh bonded to H and 9 Rh, and to Si of the species", "atoms_like_it_with_itself": 4, "bond_lengths_ang": {"H": [1.8], "Rh": "2.67 to 2.78", "species Si": [2.28]}, "height_over_the_clean_face's_outermost_heavy_atom_ang": 0.1, "binding_energy_eV": {"r²SCAN": 307.01, "RPBE": 306.99, "PBEsol": 306.96}, "shifts": [{"from": "the substrate's own line", "eV": {"r²SCAN": -0.21, "RPBE": -0.23, "PBEsol": -0.26}, "initial-state_part_in_r²SCAN_eV": -0.46, "final-state_part_in_r²SCAN_eV": 0.25}], "in_r²SCAN": {"bader_charge_without_and_with_the_hole_e": [-0.31, -0.35], "range_of_the_like_atoms'_initial-state_shifts_from_this_one_eV": [0.0, 0.11], "correction_for_the_hole's_images_already_included_eV": 0.0}}, {"line": "Rh 3d5/2", "atom": "Rh3", "which_is": "surface Rh bonded to 2 H and 9 Rh", "atoms_like_it_with_itself": 2, "bond_lengths_ang": {"H": [1.86, 1.86], "Rh": "2.64 to 2.73"}, "height_over_the_clean_face's_outermost_heavy_atom_ang": 0.1, "binding_energy_eV": {"r²SCAN": 306.84, "RPBE": 306.84, "PBEsol": 306.83}, "shifts": [{"from": "the substrate's own line", "eV": {"r²SCAN": -0.38, "RPBE": -0.38, "PBEsol": -0.39}, "initial-state_part_in_r²SCAN_eV": -0.44, "final-state_part_in_r²SCAN_eV": 0.06}], "in_r²SCAN": {"bader_charge_without_and_with_the_hole_e": [0.04, -0.09], "correction_for_the_hole's_images_already_included_eV": 0.0}}, {"line": "Rh 3d5/2", "atom": "Rh4", "which_is": "surface Rh bonded to 9 Rh, and to 2 Si of the species", "atoms_like_it_with_itself": 1, "bond_lengths_ang": {"Rh": "2.66 to 2.79", "species Si": [2.31, 2.31]}, "height_over_the_clean_face's_outermost_heavy_atom_ang": 0.2, "binding_energy_eV": {"r²SCAN": 307.31, "RPBE": 307.26, "PBEsol": 307.22}, "shifts": [{"from": "the substrate's own line", "eV": {"r²SCAN": 0.09, "RPBE": 0.04, "PBEsol": 0.0}, "initial-state_part_in_r²SCAN_eV": -0.26, "final-state_part_in_r²SCAN_eV": 0.35}], "in_r²SCAN": {"bader_charge_without_and_with_the_hole_e": [-0.61, -0.58], "correction_for_the_hole's_images_already_included_eV": 0.0}}, {"line": "Rh 3d5/2", "atom": "Rh5", "which_is": "surface Rh bonded to H and 9 Rh", "atoms_like_it_with_itself": 4, "bond_lengths_ang": {"H": [1.88], "Rh": "2.62 to 2.73"}, "height_over_the_clean_face's_outermost_heavy_atom_ang": 0.0, "binding_energy_eV": {"r²SCAN": 306.77, "RPBE": 306.77, "PBEsol": 306.77}, "shifts": [{"from": "the substrate's own line", "eV": {"r²SCAN": -0.45, "RPBE": -0.45, "PBEsol": -0.45}, "initial-state_part_in_r²SCAN_eV": -0.47, "final-state_part_in_r²SCAN_eV": 0.02}], "in_r²SCAN": {"bader_charge_without_and_with_the_hole_e": [0.01, -0.12], "range_of_the_like_atoms'_initial-state_shifts_from_this_one_eV": [0.0, 0.07], "correction_for_the_hole's_images_already_included_eV": 0.0}}], "agreement_of_the_functionals": {"shifts_whose_sign_they_agree_on": 4, "shifts_whose_sign_they_disagree_on": 0, "other_shifts_within_0.1_eV_of_zero_in_one_or_more": 1, "their_mean_span": "0.11 eV, or 16% of the shifts' mean size"}, "clean_face's_top_atoms'_binding_energies_in_r²SCAN_eV": ["Rh bonded to 9 Rh, 0.0 Å deep: 306.79", "Rh bonded to 12 Rh, 2.2 Å deep: 307.41"], "structure": {"about": "In Å, with z along the outward normal. The atoms with lines are numbered, and the rest of the species and the slab's nearest atoms follow.", "cell_ang": [[10.714, 0.0, 0.0], [-5.357, 9.279, 0.0], [0.0, 0.0, 20.0]], "atoms": ["Si1 0.00 0.00 0.00", "Rh2 -1.32 -0.86 -1.65", "Rh3 4.07 -5.51 -1.70", "Rh4 1.46 -0.84 -1.58", "Rh5 1.45 3.78 -1.73", "H -0.07 0.04 1.49", "Si 1.45 -2.52 0.00", "H 1.45 -2.60 1.49", "H -2.65 -1.62 -0.71", "H 5.45 -6.29 -0.70", "H 4.08 -3.94 -0.69", "Rh 0.08 1.50 -1.67", "Rh 2.80 -3.21 -1.66", "Rh 0.05 -3.23 -1.65", "Rh 2.71 6.08 -1.70", "Rh 2.76 4.55 -3.90", "Rh 4.10 3.73 -1.73", "Rh 1.41 -5.54 -1.75", "Rh 4.12 -0.85 -1.75", "Rh 2.71 -7.80 -1.75", "Rh 2.79 1.46 -1.75", "Rh -3.99 -0.84 -1.73", "Rh 2.76 -4.73 -3.90", "Rh 1.42 2.22 -3.90", "Rh 0.08 4.54 -3.90", "Rh 4.10 -7.06 -3.90", "Rh 0.10 6.11 -1.73", "Rh -2.59 -0.10 -3.90", "Rh -1.25 -2.41 -3.89", "Rh 2.74 -0.11 -3.88", "Rh 0.07 -0.10 -3.88", "Rh 1.41 -2.42 -3.88"]}, "run_times": ["the ground state of a slab in VASP, in PBEsol and then RPBE and then r²SCAN (72 atoms): 2,276 s on 16 vCPUs (AMD EPYC).", "a core hole of a slab in VASP, in PBEsol and then RPBE and then r²SCAN, 5 runs (72 atoms): 1,524 to 2,662 s each on 16 vCPUs (AMD EPYC, Intel Xeon)."]}